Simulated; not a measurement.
{"formula": "Ca5MnCl12", "space_group": "C2/m", "property": "magnetocrystalline anisotropy and orbital moments", "method": {"name": "r²SCAN with spin–orbit coupling, in the projected form, by second variation", "program": "dft", "known_error": "On insulators with first-row d³ or high-spin d⁵ ions in our tests, it missed the measured anisotropy by up to 0.35 meV per magnetic atom. On eight of those in the DFT code, second variation missed by up to 0.13 meV, which was half of that crystal's measured value, and gave the wrong sign for one with a tiny anisotropy. r²SCAN has no unique form for spins that can tilt. On 60 random magnets with small cells, in the DFT code but with older PAW data and coarser k-meshes, the spin–orbit part in its multicollinear form, which we trust less, differed from the projected form's by a median of 21%, and had the other sign for 6. In the projected form, second variation came within 10% of self-consistent runs for 56 of the 58 of those that had both."}, "notes": ["These values belong to the calculated collinear order, which may well not be the real one, and another order would have others.", "The anisotropy is for 0 K, and includes the dipolar energy. We haven't tested the orbital moments against measurements.", "An element's sites are numbered as they come in the structure.", "The remaining notes are on the crystal's structure and ground state.", "In our tests on five chlorides and bromides, the gap in r²SCAN with a U was up to 1.5 eV too narrow.", "r²SCAN+U+rVV10 can choose the wrong magnetic order, or give one to a crystal that really has none."], "caution": "Some of these results are doubtful; see the notes after them.", "values": {"anisotropy_constant_MJ_per_m3": 0.0, "anisotropy_energy_meV_per_magnetic_atom": 0.0, "hard_axis": "[103]", "direction_is_clear_of_the_known_error": false, "spin_magnetisation_T": 0.12, "orbital_moments_μB": {"spins along a": {"Mn": 0.004}, "spins along b": {"Mn": 0.004}}}, "structure": {"cell": {"a": 6.953, "b": 12.043, "c": 11.685, "beta": 101.45}, "sites": [["Ca", "2a", 0, 0, 0], ["Ca", "4g", 0, 0.3334, 0], ["Ca", "4h", 0, 0.1667, 0.5], ["Mn", "2d", 0, 0.5, 0.5], ["Cl", "4i", 0.2255, 0, 0.6193], ["Cl", "4i", 0.3742, 0, 0.1237], ["Cl", "8j", 0.197, 0.3428, 0.6192], ["Cl", "8j", 0.1246, 0.1669, 0.8743]], "relaxed_in": "r²SCAN+U+rVV10 (U = 1.7 eV on Mn)", "starting_structure": "a calculated one from the Alexandria database"}, "ground_state": {"method": "r²SCAN+U+rVV10", "program": "dft", "energy_above_hull_meV_per_atom": 33, "magnetic_order": "ferromagnetic", "kind_of_order_is_decided_in_this_method": false}, "notes_on_the_results": {"notes": ["Spin–orbit coupling is added to the collinear state by second variation. In r²SCAN the spin moments within atomic spheres are Mn 4.50, Cl1 0.03, Cl3 0.03 μB. This calculation leaves out the U, so its moments and gap differ from the ground state's. Without spin–orbit coupling, and on a rough k-mesh, the gap is about 3.9 eV.", "The easiest direction comes out as a. Spins along b cost 0.0000 meV per magnetic atom more, and along [103], the hardest, 0.0065. The barrier between the first two is K = 0.0000 MJ/m³. K is less than semilocal functionals usually miss by in an insulator, so which direction is easier isn't settled.", "In meV per magnetic atom, the energy along b less that along a is made of +0.0000 from spin–orbit coupling in second variation and +0.0000 from the dipolar fields between the atoms (without a sample's shape). Half the change in each element's spin–orbit energy is Ca +0.0000, Mn +0.0000, Cl +0.0000. That splits what two elements cause together equally between them, and would add up to the first part if second order were exact.", "Orbital moments are means over a site's atoms, projected on orthogonalised (Löwdin) atomic orbitals, in second variation, and positive where parallel to the atom's spin.", "The anisotropy field 2|K|/M would be 0.0002 T and the hardness 0.03, but no field, magnetic hardness or energy product is given as a value, since K's sign isn't settled.", "The dipolar part is summed over the spin density of the run without spin–orbit coupling. It leaves out each atom's field on itself, taking an atom to be all the points that lie nearest to it.", "In its projected form, r²SCAN sees the spin density only along the direction that is being tested, so a tilt of the spins away from that direction has no exchange field.", "The finest k-mesh has 192 points, with a smearing of 0.05 eV. The directions are compared by their free energies at that smearing. The PAW data and the cutoff, of 528 eV, are the defaults of the DFT code.", "The remaining notes are on the crystal's structure and ground state.", "The magnetic order is undecided, since the lowest states are too close to rank with confidence."]}, "run_times": {"this_property": ["r²SCAN single point (18 atoms, 24 k-points, spin-polarised): 25 s on 4 vCPUs (Intel Xeon).", "NumPy and SciPy, dipolar sum over the spin density: 24 s on 4 vCPUs (Intel Xeon).", "r²SCAN single point with force-theorem magnetic anisotropy, continued from the converged state, 2 runs (18 atoms, 24 k-points, spin-polarised): 74 s and 3.5 min (192-point k-mesh for the non-self-consistent bands) on 4 vCPUs (Intel Xeon).", "Together these used 22 vCPU-minutes."]}}